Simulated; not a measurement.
{"formula": "KScSnBr6", "space_group": "P-31c", "property": "band gap", "method": {"name": "HSE06, without phonons or spin–orbit coupling, but for the values that name the coupling", "program": "dft", "known_error": "In our tests on 31 oxides and halides of Zn, Cd, Ga, In, Ge, Sn or Sb, HSE06's gap was nearly always narrower than the measured one, by 0.55 eV on average."}, "notes": ["HSE06's band edges were sought on its k-mesh, at points where the ground state's bands lie at or near their edges, and where its own levels pointed to a narrower gap. So a place that symmetry doesn't fix is usually taken from those bands, and is only rough.", "The change that spin–orbit coupling makes to the gap is from HSE06 made self-consistent with it.", "Coordinates of k are in the reciprocal axes of the conventional cell."], "structure": {"cell": {"a": 7.326, "c": 13.312}, "sites": [["K", "2b", 0, 0, 0], ["Sc", "2c", "1/3", "2/3", 0.25], ["Sn", "2d", "2/3", "1/3", 0.25], ["Br", "12i", 0.0313, 0.3818, 0.1331]], "relaxed_in": "r²SCAN+rVV10", "starting_structure": "a calculated one from the Alexandria database"}, "values": {"band_gap_eV": 3.68, "gap_type": "direct", "valence_top_at": "near k = (0.39, −0.19, 0.05)", "conduction_bottom_at": "near k = (0.39, −0.19, 0.05)", "least_direct_gap_eV": 3.68, "band_gap_with_spin_orbit_eV": 3.62, "least_direct_gap_with_spin_orbit_eV": 3.62}, "ground_state": {"method": "r²SCAN+rVV10", "program": "dft", "energy_above_hull_meV_per_atom": 29, "band_gap_eV": 2.84, "band_gap_with_spin_orbit_eV": 2.8, "magnetic_order": "none"}, "run_times": {"this_property": ["HSE06 single point with band energies (18 atoms, 32 k-points, bands at 2 k-points): 41 s on 32 vCPUs (Intel Xeon).", "HSE06 single point with band energies (18 atoms, 12 k-points, bands at 2 k-points): 42 s on 16 vCPUs (Intel Xeon).", "HSE06+SOC single point with band energies (18 atoms, 12 k-points, bands at 2 k-points): 3.9 min on 32 vCPUs (Intel Xeon).", "Together these used 2.6 vCPU-hours."]}}